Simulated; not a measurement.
{"formula": "CsCd2InCl6", "space_group": "Cmcm", "property": "Bader charges", "method": {"name": "r²SCAN+rVV10, with Bader's analysis of the density", "program": "our DFT code", "known_error": "In our tests on over 100 crystals, our DFT code's and VASP's mean charges of an element differed by 0.01 e in the median, and by about 0.3 e at most, in perchlorates, where our DFT code's match a calculation with all the electrons."}, "notes": ["A Bader charge is not an oxidation state: in a salt it's usually smaller, and in an alloy it also counts how the atoms share the space.", "Our own script averages the atoms' charges, and gives any maximum of the density on a bond between two like atoms of a non-metal or metalloid to those atoms.", "The remaining notes are on the crystal's structure and ground state.", "The gap of a halide in r²SCAN+rVV10 is typically 25 to 35% too narrow, by our tests."], "values": {"mean_charges_e": {"Cs": 0.85, "Cd": 1.21, "In": 0.82, "Cl": -0.68}, "mean_basin_volumes_Å3": {"Cs": 33.0, "Cd": 16.9, "In": 28.0, "Cl": 29.2}}, "structure": {"cell": {"a": 16.786, "b": 11.295, "c": 5.699}, "sites": [["Cs", "4c", 0, 0.1254, 0.25], ["Cd", "8g", 0.2482, 0.3755, 0.25], ["In", "4c", 0, 0.6183, 0.25], ["Cl", "8g", 0.103, 0.3864, 0.25], ["Cl", "8g", 0.1071, 0.8616, 0.25], ["Cl", "8g", 0.2451, 0.1243, 0.25]], "relaxed_in": "r²SCAN+rVV10", "starting_structure": "a calculated one from the Alexandria database"}, "ground_state": {"method": "r²SCAN+rVV10", "program": "our DFT code", "energy_above_hull_meV_per_atom": 67, "magnetic_order": "none"}, "notes_on_the_results": {"notes": ["The remaining notes are on the crystal's structure and ground state.", "The crystal's relaxation began in space group C2/c with 20 atoms in the primitive cell, and ended within 0.03 Å of the higher symmetry of space group Cmcm."]}, "run_times": {"this_property": ["Our DFT code, r²SCAN+rVV10 single point with Bader charges (20 atoms, 80 k-points): 26 s on 16 vCPUs (Intel Xeon)."]}}